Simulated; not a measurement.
{"material": "Cu(001) on Co-ended CoSi(111) (FeSi structure)", "family": "metal films on silicides and a germanide", "design": {"metal": "Cu(001)", "substrate": "CoSi(111):Co"}, "interface": "Cu(001) on Co-ended CoSi(111) (FeSi structure)", "metal_structure": "fcc", "model": "A clean film on a clean face, at 0 K. It is strained to a common cell with at least six of its atoms to a layer, and never to a smaller one or a multiple of that, even where the two lattices match, so it usually meets the face at many different sites. The work of adhesion is the work to part them, or twice the metal's surface energy if that is less. The contact angle follows from it by the Young–Dupré equation.", "method": "r²SCAN+rVV10 with PAW at 450 eV, in the DFT code. The learned potential PET-MAD searched for the face's reconstruction and the film's placing, and DFT relaxed the lowest that it found, with the ceramic's lower half held and the film's outer layers rigid. There is no dipole correction. Each material's crystal and surface energy, and an insulator's band edges, were calculated once beforehand, and aren't among this design's timed runs.", "check_against_measurements": {"summary": "No measurement of wetting was found for these crystals, so the values are unchecked. On insulating oxides and halides, the same method's changes were 0.73 J/m² off, against 0.84 for predicting none.", "properties": {}}, "warnings": ["This face's ending names its highest atoms, or an ionic crystal's highest cation, which needn't make up its whole outer plane."], "caution": "Some of these results are doubtful; see the notes after them.", "work_of_adhesion_J_per_m2": 3.12, "work_to_part_J_per_m2": 3.12, "work_to_part_before_sides_relax_J_per_m2": 3.77, "work_to_part_by_PET_MAD_J_per_m2": 2.57, "given_back_as_sides_relax_J_per_m2": {"film": 0.53, "ceramic": 0.12}, "contact_angle_degrees": 57, "metal_surface_energy_J_per_m2": 2.02, "ceramic_surface_energy_mean_of_both_faces_J_per_m2": 2.83, "first_layer_above_highest_ceramic_atom_angstrom": 1.15, "first_layer_to_nearest_ceramic_atom": {"Cu–Co": {"least_angstrom": 2.3, "mean_angstrom": 2.6, "film_atoms": 15, "film_atoms_near_the_least": 11, "near_means_within_angstrom": 0.35}, "Cu–Si": {"least_angstrom": 2.27, "mean_angstrom": 2.44, "film_atoms": 15, "film_atoms_near_the_least": 13, "near_means_within_angstrom": 0.35}}, "in_the_top_angstrom_of_a_cell_of_the_bare_face": "1 Co and 3 Si", "area_angstrom2": 99.5, "film_principal_strains": [0.0427, 0.0033], "angle_as_laid_between_film_shortest_in_plane_bond_and_face_shortest_repeat_degrees": 16.1, "k_mesh": [3, 3, 1], "crystals": ["CoSi is indexed in P213, with a = 4.376 Å, as DFT relaxed it. It started from the Crystallography Open Database's entry 1010036, which PET-MAD relaxed first."], "structure_relaxed_by_PET_MAD": {"cell_angstrom": [[-9.282, -5.359, 0.0], [0.0, -10.718, 0.0], [0.0, 0.0, 27.485]], "elements": ["Co", "Co", "Co", "Si", "Si", "Si", "Si", "Si", "Si", "Si", "Si", "Si", "Co", "Co", "Co", "Co", "Co", "Co", "Co", "Co", "Co", "Si", "Si", "Si", "Co", "Co", "Co", "Si", "Si", "Si", "Si", "Si", "Si", "Si", "Si", "Si", "Co", "Co", "Co", "Co", "Co", "Co", "Co", "Co", "Co", "Si", "Si", "Si", "Co", "Co", "Co", "Si", "Si", "Si", "Si", "Si", "Si", "Si", "Si", "Si", "Co", "Co", "Co", "Co", "Co", "Co", "Co", "Co", "Co", "Si", "Si", "Si", "Co", "Co", "Co", "Si", "Si", "Si", "Si", "Si", "Si", "Si", "Si", "Si", "Co", "Co", "Co", "Co", "Co", "Co", "Co", "Co", "Co", "Si", "Si", "Si", "Cu", "Cu", "Cu", "Cu", "Cu", "Cu", "Cu", "Cu", "Cu", "Cu", "Cu", "Cu", "Cu", "Cu", "Cu", "Cu", "Cu", "Cu", "Cu", "Cu", "Cu", "Cu", "Cu", "Cu", "Cu", "Cu", "Cu", "Cu", "Cu", "Cu", "Cu", "Cu", "Cu", "Cu", "Cu", "Cu", "Cu", "Cu", "Cu", "Cu", "Cu", "Cu", "Cu", "Cu", "Cu", "Cu", "Cu", "Cu", "Cu", "Cu", "Cu", "Cu", "Cu", "Cu", "Cu", "Cu", "Cu", "Cu", "Cu", "Cu"], "positions_angstrom": [[-0.026, -3.527, 15.151], [-6.111, -14.429, 15.192], [-3.129, -8.918, 15.397], [-2.389, -10.959, 14.701], [-8.685, -11.031, 14.7], [-5.558, -5.712, 14.534], [-2.146, -3.064, 14.633], [-8.281, -13.908, 14.857], [-5.189, -8.463, 14.557], [-4.736, -12.701, 14.713], [-1.591, -7.354, 14.684], [-7.816, -7.324, 14.602], [-0.685, -1.392, 13.818], [-6.869, -12.158, 13.918], [-3.748, -6.813, 13.784], [-7.088, -9.444, 13.828], [-3.999, -4.009, 13.697], [-0.876, -9.402, 13.855], [-1.532, -5.244, 13.792], [-7.723, -5.24, 13.813], [-4.592, -10.611, 13.887], [-0.007, -3.577, 12.986], [-6.194, -14.281, 13.003], [-3.073, -8.943, 13.086], [-3.093, -12.482, 12.779], [0.005, -7.15, 12.792], [-6.188, -7.164, 12.78], [-2.498, -3.884, 12.052], [-8.691, -14.616, 12.121], [-5.604, -9.288, 12.101], [-5.222, -11.947, 12.138], [-2.114, -6.606, 12.083], [-8.325, -6.587, 12.088], [-1.549, -10.927, 12.109], [-7.734, -10.951, 12.138], [-4.643, -5.582, 12.061], [-0.647, -4.994, 11.298], [-6.845, -4.992, 11.301], [-3.745, -10.338, 11.338], [-0.9, -2.294, 11.298], [-7.083, -13.008, 11.328], [-3.989, -7.67, 11.31], [-7.726, -8.797, 11.307], [-4.64, -3.414, 11.279], [-1.539, -8.795, 11.326], [-3.095, -1.773, 10.483], [0.005, -7.149, 10.49], [-6.187, -7.148, 10.479], [-6.188, -10.718, 10.261], [-3.094, -5.359, 10.261], [0.0, 0.0, 10.261], [-8.698, -7.464, 9.543], [-5.604, -12.823, 9.543], [-2.51, -7.464, 9.543], [-8.303, -10.171, 9.544], [-5.209, -4.812, 9.544], [-2.115, -10.171, 9.544], [-1.563, -3.802, 9.543], [-7.751, -14.52, 9.543], [-4.657, -9.161, 9.543], [-3.764, -3.172, 8.772], [-0.67, -8.531, 8.772], [-6.858, -8.531, 8.772], [-3.959, -11.231, 8.772], [-0.865, -5.872, 8.772], [-7.053, -5.872, 8.772], [-1.558, -1.675, 8.772], [-7.746, -12.393, 8.772], [-4.652, -7.034, 8.772], [-6.188, -10.718, 8.02], [-3.094, -5.359, 8.02], [-9.282, -5.359, 8.02], [-9.282, -8.932, 7.8], [-6.188, -3.573, 7.8], [-3.094, -8.932, 7.8], [-2.543, -11.051, 6.868], [-8.731, -11.051, 6.868], [-5.637, -5.692, 6.868], [-2.11, -2.99, 6.869], [-8.298, -13.708, 6.869], [-5.204, -8.349, 6.869], [-4.628, -12.755, 6.868], [-1.534, -7.396, 6.868], [-7.722, -7.396, 6.868], [-0.607, -1.396, 6.369], [-6.795, -12.114, 6.369], [-3.701, -6.755, 6.369], [-7.093, -9.494, 6.369], [-3.999, -4.135, 6.369], [-0.905, -9.494, 6.369], [-1.581, -5.187, 6.368], [-7.769, -5.187, 6.368], [-4.675, -10.546, 6.368], [-9.282, -8.932, 5.5], [-6.188, -3.573, 5.5], [-3.093, -8.932, 5.5], [-7.972, -7.726, 16.864], [-1.698, -4.025, 16.856], [-8.495, -10.259, 16.906], [-5.109, -5.737, 16.841], [-2.489, -6.888, 16.836], [-0.053, -7.254, 16.676], [-5.433, -8.192, 16.817], [-3.775, -11.358, 16.553], [-0.767, -9.718, 16.41], [-6.093, -10.402, 15.98], [-4.197, -13.902, 16.685], [-1.21, -1.561, 16.447], [-6.875, -12.68, 16.565], [-3.253, -5.176, 15.534], [-7.58, -5.303, 16.413], [0.264, -0.601, 18.371], [-2.73, -2.354, 18.437], [-0.261, -3.124, 18.511], [-5.949, -4.053, 18.334], [-3.385, -4.917, 18.403], [-0.933, -5.704, 18.487], [-6.544, -6.655, 18.508], [-4.015, -7.405, 18.553], [-1.508, -8.268, 18.473], [-6.986, -9.257, 18.485], [-4.573, -9.904, 18.387], [-2.15, -10.65, 18.342], [-7.701, -11.742, 18.574], [-5.22, -12.347, 18.402], [-8.347, -14.252, 18.319], [-8.023, -7.598, 20.205], [-1.834, -4.025, 20.205], [-8.641, -10.099, 20.205], [-4.928, -5.811, 20.205], [-2.453, -6.526, 20.205], [0.022, -7.24, 20.205], [-5.547, -8.312, 20.205], [-3.072, -9.027, 20.205], [-0.597, -9.741, 20.205], [-6.166, -10.813, 20.205], [-3.691, -11.528, 20.205], [-1.216, -1.524, 20.205], [-6.785, -13.314, 20.205], [-4.31, -3.31, 20.205], [-7.404, -5.097, 20.205], [0.331, -0.631, 21.985], [-2.763, -2.417, 21.985], [-0.288, -3.132, 21.985], [-5.857, -4.204, 21.985], [-3.382, -4.918, 21.985], [-0.906, -5.633, 21.985], [-6.476, -6.704, 21.985], [-4.0, -7.419, 21.985], [-1.525, -8.134, 21.985], [-7.094, -9.205, 21.985], [-4.619, -9.92, 21.985], [-2.144, -10.634, 21.985], [-7.713, -11.706, 21.985], [-5.238, -12.421, 21.985], [-8.332, -14.207, 21.985]]}, "structure_relaxed_by_DFT": {"cell_angstrom": [[-9.282, -5.359, 0.0], [0.0, -10.718, 0.0], [0.0, 0.0, 27.485]], "elements": ["Co", "Co", "Co", "Si", "Si", "Si", "Si", "Si", "Si", "Si", "Si", "Si", "Co", "Co", "Co", "Co", "Co", "Co", "Co", "Co", "Co", "Si", "Si", "Si", "Co", "Co", "Co", "Si", "Si", "Si", "Si", "Si", "Si", "Si", "Si", "Si", "Co", "Co", "Co", "Co", "Co", "Co", "Co", "Co", "Co", "Si", "Si", "Si", "Co", "Co", "Co", "Si", "Si", "Si", "Si", "Si", "Si", "Si", "Si", "Si", "Co", "Co", "Co", "Co", "Co", "Co", "Co", "Co", "Co", "Si", "Si", "Si", "Co", "Co", "Co", "Si", "Si", "Si", "Si", "Si", "Si", "Si", "Si", "Si", "Co", "Co", "Co", "Co", "Co", "Co", "Co", "Co", "Co", "Si", "Si", "Si", "Cu", "Cu", "Cu", "Cu", "Cu", "Cu", "Cu", "Cu", "Cu", "Cu", "Cu", "Cu", "Cu", "Cu", "Cu", "Cu", "Cu", "Cu", "Cu", "Cu", "Cu", "Cu", "Cu", "Cu", "Cu", "Cu", "Cu", "Cu", "Cu", "Cu", "Cu", "Cu", "Cu", "Cu", "Cu", "Cu", "Cu", "Cu", "Cu", "Cu", "Cu", "Cu", "Cu", "Cu", "Cu", "Cu", "Cu", "Cu", "Cu", "Cu", "Cu", "Cu", "Cu", "Cu", "Cu", "Cu", "Cu", "Cu", "Cu", "Cu"], "positions_angstrom": [[-0.026, -3.516, 15.133], [-6.124, -14.427, 15.187], [-3.136, -8.927, 15.368], [-2.393, -10.955, 14.681], [-8.704, -11.025, 14.669], [-5.564, -5.682, 14.479], [-2.145, -3.061, 14.604], [-8.283, -13.88, 14.804], [-5.179, -8.468, 14.53], [-4.753, -12.695, 14.708], [-1.594, -7.379, 14.652], [-7.831, -7.328, 14.557], [-0.692, -1.401, 13.799], [-6.869, -12.147, 13.918], [-3.745, -6.822, 13.789], [-7.095, -9.448, 13.837], [-4.02, -3.992, 13.682], [-0.885, -9.411, 13.835], [-1.536, -5.24, 13.797], [-7.729, -5.23, 13.809], [-4.587, -10.613, 13.862], [-0.015, -3.586, 12.968], [-6.203, -14.272, 12.995], [-3.074, -8.949, 13.069], [-3.095, -12.479, 12.767], [0.007, -7.155, 12.802], [-6.194, -7.164, 12.781], [-2.505, -3.891, 12.044], [-8.696, -14.623, 12.103], [-5.611, -9.293, 12.093], [-5.227, -11.942, 12.12], [-2.119, -6.603, 12.081], [-8.329, -6.582, 12.072], [-1.546, -10.929, 12.088], [-7.731, -10.95, 12.124], [-4.636, -5.585, 12.05], [-0.646, -5.006, 11.291], [-6.84, -4.996, 11.295], [-3.738, -10.34, 11.327], [-0.91, -2.299, 11.29], [-7.092, -13.011, 11.321], [-3.994, -7.675, 11.306], [-7.729, -8.792, 11.301], [-4.64, -3.407, 11.272], [-1.537, -8.784, 11.316], [-3.098, -1.775, 10.486], [0.004, -7.15, 10.498], [-6.188, -7.152, 10.487], [-6.188, -10.718, 10.261], [-3.094, -5.359, 10.261], [0.0, 0.0, 10.261], [-8.698, -7.464, 9.543], [-5.604, -12.823, 9.543], [-2.51, -7.464, 9.543], [-8.303, -10.171, 9.544], [-5.209, -4.812, 9.544], [-2.115, -10.171, 9.544], [-1.563, -3.802, 9.543], [-7.751, -14.52, 9.543], [-4.657, -9.161, 9.543], [-3.764, -3.172, 8.772], [-0.67, -8.531, 8.772], [-6.858, -8.531, 8.772], [-3.959, -11.231, 8.772], [-0.865, -5.872, 8.772], [-7.053, -5.872, 8.772], [-1.558, -1.675, 8.772], [-7.746, -12.393, 8.772], [-4.652, -7.034, 8.772], [-6.188, -10.718, 8.02], [-3.094, -5.359, 8.02], [-9.282, -5.359, 8.02], [-9.282, -8.932, 7.8], [-6.188, -3.573, 7.8], [-3.094, -8.932, 7.8], [-2.543, -11.051, 6.868], [-8.731, -11.051, 6.868], [-5.637, -5.692, 6.868], [-2.11, -2.99, 6.869], [-8.298, -13.708, 6.869], [-5.204, -8.349, 6.869], [-4.628, -12.755, 6.868], [-1.534, -7.396, 6.868], [-7.722, -7.396, 6.868], [-0.607, -1.396, 6.369], [-6.795, -12.114, 6.369], [-3.701, -6.755, 6.369], [-7.093, -9.494, 6.369], [-3.999, -4.135, 6.369], [-0.905, -9.494, 6.369], [-1.581, -5.187, 6.368], [-7.769, -5.187, 6.368], [-4.675, -10.546, 6.368], [-9.282, -8.932, 5.5], [-6.188, -3.573, 5.5], [-3.093, -8.932, 5.5], [-7.942, -7.723, 16.801], [-1.706, -4.005, 16.803], [-8.49, -10.252, 16.856], [-5.133, -5.75, 16.769], [-2.534, -6.914, 16.763], [-0.081, -7.235, 16.622], [-5.403, -8.206, 16.77], [-3.74, -11.372, 16.531], [-0.755, -9.69, 16.364], [-6.059, -10.421, 15.954], [-4.212, -13.904, 16.656], [-1.178, -1.538, 16.412], [-6.909, -12.663, 16.51], [-3.273, -5.159, 15.512], [-7.6, -5.296, 16.384], [0.271, -0.602, 18.307], [-2.73, -2.343, 18.364], [-0.252, -3.116, 18.426], [-5.949, -4.067, 18.267], [-3.399, -4.923, 18.322], [-0.949, -5.696, 18.402], [-6.536, -6.661, 18.44], [-4.016, -7.406, 18.493], [-1.507, -8.252, 18.405], [-6.979, -9.265, 18.408], [-4.568, -9.914, 18.324], [-2.132, -10.635, 18.28], [-7.711, -11.737, 18.505], [-5.241, -12.342, 18.324], [-8.343, -14.244, 18.232], [-8.022, -7.597, 20.107], [-1.834, -4.024, 20.107], [-8.641, -10.098, 20.107], [-4.928, -5.81, 20.107], [-2.453, -6.525, 20.107], [0.022, -7.24, 20.107], [-5.547, -8.311, 20.107], [-3.072, -9.026, 20.107], [-0.597, -9.74, 20.107], [-6.166, -10.812, 20.107], [-3.691, -11.527, 20.107], [-1.216, -1.523, 20.107], [-6.785, -13.313, 20.107], [-4.31, -3.31, 20.107], [-7.404, -5.096, 20.107], [0.332, -0.63, 21.887], [-2.762, -2.416, 21.887], [-0.287, -3.131, 21.887], [-5.857, -4.203, 21.887], [-3.381, -4.917, 21.887], [-0.906, -5.632, 21.887], [-6.475, -6.704, 21.887], [-4.0, -7.418, 21.887], [-1.525, -8.133, 21.887], [-7.094, -9.204, 21.887], [-4.619, -9.919, 21.887], [-2.144, -10.634, 21.887], [-7.713, -11.705, 21.887], [-5.238, -12.42, 21.887], [-8.332, -14.206, 21.887]]}, "notes_on_the_results": {"warnings": ["The first layer's atoms have moved sideways against one another by 1.0 Å in rms, so that layer has turned or rearranged under the rest of the film, and the results are for that structure. In PET-MAD this placing takes 2.57 J/m² to part, against a median of 2.52 for all 16.", "The ceramic's top, from which the height is taken, is at its highest Co, and 0.25 Å above the bare face's. Of the atoms in its outer 1 Å, 1 of 3 Co has risen by 0.25 Å, 1 of 9 Si has risen by 0.18 Å and 1 of 9 Si has sunk by 0.14 Å. The rest have kept their heights within 0.1 Å.", "Relaxed from where they part, the two sides would give 3.30 J/m². The work to part is less, since a side lies lower when it's relaxed as it was first made."]}, "run_times": ["search of a film's placings with PET-MAD (156 atoms): 211 s on 16 vCPUs (AMD EPYC).", "r²SCAN+rVV10 relaxation of a slab, 5 runs (60 to 156 atoms): 106 to 1,070 s each on 16 vCPUs (AMD EPYC, Intel Xeon)."]}